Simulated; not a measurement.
{"material": "amorphous Si₀.₇Al₀.₃O₁.₈₅ on 4H-SiC", "family": "amorphous insulators on GaN and silicon carbide", "design": {"channel": "4H-SiC", "host": "Si", "guest": "Al", "share": 0.3, "nitrogen": 0}, "what": "one periodic stack of amorphous Si₀.₇Al₀.₃O₁.₈₅ and 4H-SiC(0001), with two interfaces", "formula": "Al12C120H24O86Si148", "method": "Quenched from the melt with the learned potential PET-MAD, and partly relaxed in r²SCAN with the channel's inner planes held. The barriers use this stack's line-up, HSE06 edges for the channel, and dielectric-dependent PBE0 edges for the vibrating glass. The channel is two mirrored halves, whose backs are capped with hydrogen and face each other across a gap.", "check_against_measurements": {"summary": "Barriers for holes were compared with 18 photoemission values from three groups, mostly of simple oxides on GaN. A change of insulator within one group's values was 0.63 eV off, against 1.03 eV for predicting no change, but among the metal oxides alone it was hardly better than predicting no change. Barriers for electrons failed the same check (1.6 eV off, no better than no change), and oxynitrides, the interface's own dipole and the other properties are unchecked.", "properties": {"barrier for holes": {"bar": "missed, with an error in a change of 0.63 eV, where 0.5 was allowed and predicting no change gives 1.03", "least_change_taken_as_resolved": "0.65 eV"}}, "failed": {"barrier for electrons": "an error in a change of 1.63 eV, against a bar of 0.50 and 1.60 for predicting no change"}}, "known_limit": "Against 12 measured cases on GaN and SiC, ten of this method's conduction edges were within about 0.8 eV, as often high as low. MgO's was about 3 eV too low, and that of an oxide of Al and Ti 1.5 eV too high. So a change in the barrier for electrons between insulators was no better than predicting none.", "caveats": ["By our own rule, a cell is partly crystallised if its cations' strongest Bragg peak is over half a perfect crystal's. Glassy ones have 0.15 to 0.4 of it, and some lie between.", "The hybrid's gaps of these glasses can miss those of real films by about 2 eV either way. Silica's is 9.9 eV against a measured 8.9 (Afanas'ev and Stesmans, 2000), and MgO's barriers on GaN are 2.3 eV for holes and 0.1 for electrons, against a measured 1.2 and 2.8 (Supardan and colleagues, 2019)."], "against_photoemission": "This very pair wasn't compared. In the check's SiO₂ on 4H-SiC, the insulator's conduction edge over the channel's valence edge is 0.13 eV above one group's measured value, and the barrier for holes is 0.88 eV above one group's measured value. This design may miss by another amount.", "quench_ps": 13.8, "partly_crystallised": false, "strongest_bragg_peak_of_the_cations": 0.195, "barriers_ev": {"electrons": 2.098, "holes": 3.703}, "r2scan_gap_at_one_k_point_ev": 1.851, "largest_force_left_ev_angstrom": 0.083, "structure_from_learned_potential": {"lattice_angstrom": [[9.228, 5.328, 0.0], [-9.228, 5.328, 0.0], [0.0, 0.0, 45.901]], "sites_fractional": [["Si", 0.9993, 0.5007, 0.5949], ["Si", 0.1667, 0.833, 0.5961], ["Si", 0.9925, 0.9992, 0.5947], ["Si", 0.1597, 0.325, 0.5996], ["Si", 0.3336, 0.6672, 0.5967], ["Si", 0.32, 0.1613, 0.5986], ["Si", 0.4952, 0.5002, 0.5981], ["Si", 0.6626, 0.8323, 0.5972], ["Si", 0.4937, 0.0047, 0.5971], ["Si", 0.6643, 0.3417, 0.5957], ["Si", 0.8381, 0.6702, 0.5966], ["Si", 0.8273, 0.1644, 0.5971], ["C", 0.1679, 0.6673, 0.5827], ["C", 0.3282, 0.0004, 0.5831], ["C", 0.1598, 0.1645, 0.5826], ["C", 0.3277, 0.4965, 0.5843], ["C", 0.499, 0.8371, 0.5838], ["C", 0.4911, 0.3313, 0.5845], ["C", 0.6669, 0.666, 0.5844], ["C", 0.8258, 0.9979, 0.5827], ["C", 0.6634, 0.1706, 0.5841], ["C", 0.834, 0.504, 0.5822], ["C", 1.0, 0.8347, 0.5827], ["C", 0.9967, 0.3313, 0.5845], ["Si", 0.1675, 0.6669, 0.5418], ["Si", 0.3322, 0.0002, 0.5421], ["Si", 0.166, 0.1668, 0.5421], ["Si", 0.3318, 0.4985, 0.5428], ["Si", 0.5, 0.8343, 0.5423], ["Si", 0.4974, 0.3327, 0.5427], ["Si", 0.6669, 0.6663, 0.5424], ["Si", 0.8316, 0.9995, 0.5418], ["Si", 0.6661, 0.1673, 0.5424], ["Si", 0.8334, 0.5011, 0.5415], ["Si", 0.0001, 0.8335, 0.5417], ["Si", 0.9999, 0.3327, 0.5426], ["C", 0.1667, 0.5, 0.5286], ["C", 0.3333, 0.8333, 0.5286], ["C", 0.1667, 1.0, 0.5286], ["C", 0.3333, 0.3333, 0.5286], ["C", 0.5, 0.6667, 0.5286], ["C", 0.5, 0.1667, 0.5286], ["C", 0.6667, 0.5, 0.5286], ["C", 0.8333, 0.8333, 0.5286], ["C", 0.6667, 1.0, 0.5286], ["C", 0.8333, 0.3333, 0.5286], ["C", 0.0, 0.6667, 0.5286], ["C", 0.0, 0.1667, 0.5286], ["Si", 0.1667, 0.5, 0.4873], ["Si", 0.3333, 0.8333, 0.4873], ["Si", 0.1667, 1.0, 0.4873], ["Si", 0.3333, 0.3333, 0.4873], ["Si", 0.5, 0.6667, 0.4873], ["Si", 0.5, 0.1667, 0.4873], ["Si", 0.6667, 0.5, 0.4873], ["Si", 0.8333, 0.8333, 0.4873], ["Si", 0.6667, 1.0, 0.4873], ["Si", 0.8333, 0.3333, 0.4873], ["Si", 0.0, 0.6667, 0.4873], ["Si", 0.0, 0.1667, 0.4873], ["C", 0.1667, 0.6667, 0.4736], ["C", 0.3333, 0.0, 0.4736], ["C", 0.1667, 0.1667, 0.4736], ["C", 0.3333, 0.5, 0.4736], ["C", 0.5, 0.8333, 0.4736], ["C", 0.5, 0.3333, 0.4736], ["C", 0.6667, 0.6667, 0.4736], ["C", 0.8333, 0.0, 0.4736], ["C", 0.6667, 0.1667, 0.4736], ["C", 0.8333, 0.5, 0.4736], ["C", 0.0, 0.8333, 0.4736], ["C", 0.0, 0.3333, 0.4736], ["Si", 0.1667, 0.6667, 0.4325], ["Si", 0.3333, 0.0, 0.4325], ["Si", 0.1667, 0.1667, 0.4325], ["Si", 0.3333, 0.5, 0.4325], ["Si", 0.5, 0.8333, 0.4325], ["Si", 0.5, 0.3333, 0.4325], ["Si", 0.6667, 0.6667, 0.4325], ["Si", 0.8333, 0.0, 0.4325], ["Si", 0.6667, 0.1667, 0.4325], ["Si", 0.8333, 0.5, 0.4325], ["Si", 0.0, 0.8333, 0.4325], ["Si", 0.0, 0.3333, 0.4325], ["C", 1.0, 0.5, 0.4189], ["C", 0.1667, 0.8333, 0.4189], ["C", 0.0, 0.0, 0.4189], ["C", 0.1667, 0.3333, 0.4189], ["C", 0.3333, 0.6667, 0.4189], ["C", 0.3333, 0.1667, 0.4189], ["C", 0.5, 0.5, 0.4189], ["C", 0.6667, 0.8333, 0.4189], ["C", 0.5, 1.0, 0.4189], ["C", 0.6667, 0.3333, 0.4189], ["C", 0.8333, 0.6667, 0.4189], ["C", 0.8333, 0.1667, 0.4189], ["Si", 1.0, 0.5, 0.3776], ["Si", 0.1667, 0.8333, 0.3776], ["Si", 0.0, 0.0, 0.3776], ["Si", 0.1667, 0.3333, 0.3776], ["Si", 0.3333, 0.6667, 0.3776], ["Si", 0.3333, 0.1667, 0.3776], ["Si", 0.5, 0.5, 0.3776], ["Si", 0.6667, 0.8333, 0.3776], ["Si", 0.5, 1.0, 0.3776], ["Si", 0.6667, 0.3333, 0.3776], ["Si", 0.8333, 0.6667, 0.3776], ["Si", 0.8333, 0.1667, 0.3776], ["C", 0.1667, 0.6667, 0.3639], ["C", 0.3333, 0.0, 0.3639], ["C", 0.1667, 0.1667, 0.3639], ["C", 0.3333, 0.5, 0.3639], ["C", 0.5, 0.8333, 0.3639], ["C", 0.5, 0.3333, 0.3639], ["C", 0.6667, 0.6667, 0.3639], ["C", 0.8333, 0.0, 0.3639], ["C", 0.6667, 0.1667, 0.3639], ["C", 0.8333, 0.5, 0.3639], ["C", 0.0, 0.8333, 0.3639], ["C", 0.0, 0.3333, 0.3639], ["H", 0.1667, 0.6667, 0.3406], ["H", 0.3333, 0.0, 0.3406], ["H", 0.1667, 0.1667, 0.3406], ["H", 0.3333, 0.5, 0.3406], ["H", 0.5, 0.8333, 0.3406], ["H", 0.5, 0.3333, 0.3406], ["H", 0.6667, 0.6667, 0.3406], ["H", 0.8333, 0.0, 0.3406], ["H", 0.6667, 0.1667, 0.3406], ["H", 0.8333, 0.5, 0.3406], ["H", 0.0, 0.8333, 0.3406], ["H", 0.0, 0.3333, 0.3406], ["Si", 0.9997, 0.5035, 0.0004], ["Si", 0.1694, 0.837, 0.9989], ["Si", 0.0056, 0.0074, 0.0009], ["Si", 0.1744, 0.3473, 0.9996], ["Si", 0.3337, 0.6672, 0.0012], ["Si", 0.3398, 0.173, 0.9995], ["Si", 0.5058, 0.5122, 0.0008], ["Si", 0.6747, 0.841, 0.9995], ["Si", 0.4974, 0.997, 0.9975], ["Si", 0.6657, 0.336, 0.0008], ["Si", 0.8374, 0.6747, 0.0001], ["Si", 0.84, 0.1782, 0.9981], ["C", 0.1672, 0.6695, 0.0139], ["C", 0.336, 0.0045, 0.0131], ["C", 0.1726, 0.1752, 0.0121], ["C", 0.3387, 0.5062, 0.0152], ["C", 0.5037, 0.8354, 0.0127], ["C", 0.502, 0.3405, 0.0139], ["C", 0.6727, 0.6749, 0.0144], ["C", 0.838, 0.0096, 0.0132], ["C", 0.6669, 0.1674, 0.0121], ["C", 0.833, 0.5044, 0.0132], ["C", 0.0043, 0.8387, 0.0139], ["C", 0.0036, 0.3391, 0.014], ["Si", 0.1665, 0.667, 0.0548], ["Si", 0.3339, 0.0008, 0.0543], ["Si", 0.1678, 0.1682, 0.0543], ["Si", 0.3341, 0.501, 0.0555], ["Si", 0.5009, 0.8339, 0.0544], ["Si", 0.5001, 0.3344, 0.0549], ["Si", 0.6677, 0.6682, 0.0551], ["Si", 0.8338, 0.002, 0.0545], ["Si", 0.6664, 0.166, 0.054], ["Si", 0.8332, 0.501, 0.0547], ["Si", 0.0009, 0.834, 0.0548], ["Si", 0.0005, 0.334, 0.0548], ["C", 0.1667, 0.5, 0.0684], ["C", 0.3333, 0.8333, 0.0684], ["C", 0.1667, 1.0, 0.0684], ["C", 0.3333, 0.3333, 0.0684], ["C", 0.5, 0.6667, 0.0684], ["C", 0.5, 0.1667, 0.0684], ["C", 0.6667, 0.5, 0.0684], ["C", 0.8333, 0.8333, 0.0684], ["C", 0.6667, 1.0, 0.0684], ["C", 0.8333, 0.3333, 0.0684], ["C", 0.0, 0.6667, 0.0684], ["C", 0.0, 0.1667, 0.0684], ["Si", 0.1667, 0.5, 0.1097], ["Si", 0.3333, 0.8333, 0.1097], ["Si", 0.1667, 1.0, 0.1097], ["Si", 0.3333, 0.3333, 0.1097], ["Si", 0.5, 0.6667, 0.1097], ["Si", 0.5, 0.1667, 0.1097], ["Si", 0.6667, 0.5, 0.1097], ["Si", 0.8333, 0.8333, 0.1097], ["Si", 0.6667, 1.0, 0.1097], ["Si", 0.8333, 0.3333, 0.1097], ["Si", 0.0, 0.6667, 0.1097], ["Si", 0.0, 0.1667, 0.1097], ["C", 0.1667, 0.6667, 0.1234], ["C", 0.3333, 0.0, 0.1234], ["C", 0.1667, 0.1667, 0.1234], ["C", 0.3333, 0.5, 0.1234], ["C", 0.5, 0.8333, 0.1234], ["C", 0.5, 0.3333, 0.1234], ["C", 0.6667, 0.6667, 0.1234], ["C", 0.8333, 0.0, 0.1234], ["C", 0.6667, 0.1667, 0.1234], ["C", 0.8333, 0.5, 0.1234], ["C", 0.0, 0.8333, 0.1234], ["C", 0.0, 0.3333, 0.1234], ["Si", 0.1667, 0.6667, 0.1646], ["Si", 0.3333, 0.0, 0.1646], ["Si", 0.1667, 0.1667, 0.1646], ["Si", 0.3333, 0.5, 0.1646], ["Si", 0.5, 0.8333, 0.1646], ["Si", 0.5, 0.3333, 0.1646], ["Si", 0.6667, 0.6667, 0.1646], ["Si", 0.8333, 0.0, 0.1646], ["Si", 0.6667, 0.1667, 0.1646], ["Si", 0.8333, 0.5, 0.1646], ["Si", 0.0, 0.8333, 0.1646], ["Si", 0.0, 0.3333, 0.1646], ["C", 1.0, 0.5, 0.1782], ["C", 0.1667, 0.8333, 0.1782], ["C", 0.0, 0.0, 0.1782], ["C", 0.1667, 0.3333, 0.1782], ["C", 0.3333, 0.6667, 0.1782], ["C", 0.3333, 0.1667, 0.1782], ["C", 0.5, 0.5, 0.1782], ["C", 0.6667, 0.8333, 0.1782], ["C", 0.5, 1.0, 0.1782], ["C", 0.6667, 0.3333, 0.1782], ["C", 0.8333, 0.6667, 0.1782], ["C", 0.8333, 0.1667, 0.1782], ["Si", 1.0, 0.5, 0.2194], ["Si", 0.1667, 0.8333, 0.2194], ["Si", 0.0, 0.0, 0.2194], ["Si", 0.1667, 0.3333, 0.2194], ["Si", 0.3333, 0.6667, 0.2194], ["Si", 0.3333, 0.1667, 0.2194], ["Si", 0.5, 0.5, 0.2194], ["Si", 0.6667, 0.8333, 0.2194], ["Si", 0.5, 1.0, 0.2194], ["Si", 0.6667, 0.3333, 0.2194], ["Si", 0.8333, 0.6667, 0.2194], ["Si", 0.8333, 0.1667, 0.2194], ["C", 0.1667, 0.6667, 0.2332], ["C", 0.3333, 0.0, 0.2332], ["C", 0.1667, 0.1667, 0.2332], ["C", 0.3333, 0.5, 0.2332], ["C", 0.5, 0.8333, 0.2332], ["C", 0.5, 0.3333, 0.2332], ["C", 0.6667, 0.6667, 0.2332], ["C", 0.8333, 0.0, 0.2332], ["C", 0.6667, 0.1667, 0.2332], ["C", 0.8333, 0.5, 0.2332], ["C", 0.0, 0.8333, 0.2332], ["C", 0.0, 0.3333, 0.2332], ["H", 0.1667, 0.6667, 0.2565], ["H", 0.3333, 0.0, 0.2565], ["H", 0.1667, 0.1667, 0.2565], ["H", 0.3333, 0.5, 0.2565], ["H", 0.5, 0.8333, 0.2565], ["H", 0.5, 0.3333, 0.2565], ["H", 0.6667, 0.6667, 0.2565], ["H", 0.8333, 0.0, 0.2565], ["H", 0.6667, 0.1667, 0.2565], ["H", 0.8333, 0.5, 0.2565], ["H", 0.0, 0.8333, 0.2565], ["H", 0.0, 0.3333, 0.2565], ["O", 0.2361, 0.1014, 0.9041], ["Si", 0.8271, 0.0893, 0.8718], ["Si", 0.487, 0.0617, 0.6659], ["O", 0.2651, 0.0443, 0.7924], ["Al", 0.8654, 0.9463, 0.7724], ["O", 0.6317, 0.6695, 0.9123], ["O", 0.8628, 0.683, 0.7286], ["O", 0.5257, 0.2271, 0.6721], ["O", 0.051, 0.9658, 0.6758], ["O", 0.6243, 0.0416, 0.675], ["O", 0.4612, 0.7127, 0.8098], ["O", 0.9484, 0.1427, 0.8969], ["O", 0.322, 0.6611, 0.9652], ["Al", 0.2419, 0.192, 0.7884], ["Al", 0.0508, 0.0534, 0.9008], ["O", 0.669, 0.4164, 0.8687], ["Si", 0.0419, 0.2706, 0.7062], ["O", 0.4355, 0.1053, 0.8643], ["Si", 0.0076, 0.8126, 0.8598], ["Si", 0.712, 0.5447, 0.8456], ["O", 0.7375, 0.8032, 0.7928], ["Si", 0.8533, 0.8498, 0.9519], ["O", 0.6498, 0.3278, 0.9651], ["O", 0.9952, 0.9937, 0.9652], ["O", 0.151, 0.2072, 0.6982], ["O", 0.9028, 0.1559, 0.6866], ["O", 0.8126, 0.3518, 0.9185], ["Si", 0.3642, 0.0694, 0.8972], ["O", 0.0699, 0.3999, 0.9236], ["O", 0.7627, 0.7627, 0.6856], ["Al", 0.7053, 0.3668, 0.7957], ["Al", 0.3166, 0.8225, 0.945], ["Al", 0.6029, 0.9954, 0.7437], ["O", 0.8244, 0.7025, 0.8631], ["O", 0.6502, 0.8091, 0.6338], ["O", 0.8556, 0.2069, 0.9625], ["O", 0.4741, 0.0172, 0.6318], ["O", 0.007, 0.3019, 0.7975], ["O", 0.6269, 0.3604, 0.7609], ["Si", 0.0424, 0.1968, 0.8177], ["Si", 0.4465, 0.4744, 0.7497], ["Al", 0.8834, 0.8497, 0.6578], ["O", 0.956, 0.9654, 0.7395], ["O", 0.896, 0.883, 0.9174], ["O", 0.8297, 0.3348, 0.7707], ["Si", 0.7274, 0.3219, 0.7412], ["Si", 0.5663, 0.1094, 0.8445], ["Al", 0.0801, 0.0168, 0.7125], ["O", 0.5772, 0.8328, 0.7294], ["O", 0.6735, 0.3883, 0.6294], ["O", 0.8155, 0.1429, 0.6321], ["O", 0.6738, 0.1664, 0.7281], ["O", 0.1452, 0.2913, 0.6345], ["O", 0.0146, 0.9613, 0.8678], ["O", 0.915, 0.1413, 0.8412], ["O", 0.5187, 0.1773, 0.9158], ["Si", 0.9076, 0.2352, 0.7694], ["Si", 0.5094, 0.538, 0.9303], ["O", 0.021, 0.6396, 0.6805], ["O", 0.1549, 0.8093, 0.6321], ["Si", 0.0075, 0.5276, 0.707], ["O", 0.2792, 0.8079, 0.8036], ["O", 0.0738, 0.6286, 0.7357], ["O", 0.0673, 0.8293, 0.8276], ["O", 0.0715, 0.7406, 0.8806], ["Si", 0.0221, 0.7458, 0.7422], ["O", 0.3632, 0.1874, 0.9634], ["Si", 0.6777, 0.3668, 0.664], ["Si", 0.1735, 0.8752, 0.8], ["Si", 0.0206, 0.665, 0.6463], ["Al", 0.7576, 0.7938, 0.8891], ["O", 0.5244, 0.5469, 0.7799], ["O", 0.595, 0.5905, 0.8346], ["O", 0.3067, 0.719, 0.8565], ["O", 0.8411, 0.429, 0.7175], ["O", 0.3272, 0.3067, 0.7581], ["O", 0.8806, 0.6942, 0.6348], ["Si", 0.3145, 0.8922, 0.717], ["Si", 0.5859, 0.6707, 0.8046], ["O", 0.3333, 0.9104, 0.9071], ["O", 0.5772, 0.5309, 0.7245], ["O", 0.3596, 0.6764, 0.6323], ["O", 0.842, 0.7006, 0.9642], ["O", 0.155, 0.8914, 0.7236], ["O", 0.9822, 0.4917, 0.9651], ["Si", 0.9247, 0.3551, 0.9418], ["O", 0.4739, 0.9679, 0.9627], ["O", 0.9729, 0.9925, 0.6304], ["O", 0.5174, 0.5383, 0.9659], ["O", 0.3624, 0.5531, 0.7346], ["O", 0.1945, 0.3837, 0.9654], ["O", 0.0213, 0.0743, 0.7925], ["O", 0.4967, 0.5275, 0.6338], ["O", 0.7765, 0.0608, 0.7677], ["Si", 0.2268, 0.5134, 0.9389], ["O", 0.0001, 0.5214, 0.6303], ["O", 0.0823, 0.4344, 0.6968], ["O", 0.0038, 0.2642, 0.7404], ["O", 0.0469, 0.7899, 0.7753], ["O", 0.8026, 0.3231, 0.6675], ["O", 0.2857, 0.1417, 0.6333], ["O", 0.2355, 0.6626, 0.9207], ["Al", 0.228, 0.7372, 0.8876], ["O", 0.4747, 0.6636, 0.682], ["Si", 0.7865, 0.1648, 0.6659], ["Si", 0.7246, 0.6241, 0.7061], ["Al", 0.1387, 0.1366, 0.6531], ["O", 0.7123, 0.5094, 0.6809], ["O", 0.312, 0.7434, 0.7081], ["Si", 0.4353, 0.6987, 0.7147], ["O", 0.7829, 0.5201, 0.8168], ["O", 0.2142, 0.267, 0.821], ["O", 0.7073, 0.8493, 0.9638], ["O", 0.1771, 0.831, 0.9639], ["O", 0.3469, 0.9734, 0.6857], ["O", 0.3536, 0.5073, 0.9204], ["O", 0.7193, 0.9178, 0.8733], ["Al", 0.6851, 0.3002, 0.8927], ["Si", 0.3872, 0.7915, 0.8268], ["O", 0.5241, 0.953, 0.8332], ["Si", 0.5103, 0.2729, 0.9444], ["Si", 0.4948, 0.6688, 0.6478], ["O", 0.5261, 0.3987, 0.9231], ["O", 0.7076, 0.1631, 0.8696], ["O", 0.6158, 0.2189, 0.818], ["O", 0.4211, 0.9623, 0.7438]]}, "structure_after_r2scan": {"lattice_angstrom": [[9.228, 5.328, 0.0], [-9.228, 5.328, 0.0], [0.0, 0.0, 45.901]], "sites_fractional": [["Si", 0.998, 0.496, 0.5951], ["Si", 0.1656, 0.8286, 0.5964], ["Si", 0.9916, 0.995, 0.595], ["Si", 0.1589, 0.3206, 0.5999], ["Si", 0.333, 0.6631, 0.597], ["Si", 0.3199, 0.1571, 0.5987], ["Si", 0.4946, 0.4958, 0.5979], ["Si", 0.662, 0.8282, 0.5973], ["Si", 0.4933, 0.0, 0.597], ["Si", 0.6628, 0.3359, 0.5958], ["Si", 0.8366, 0.6654, 0.5965], ["Si", 0.8261, 0.1596, 0.5969], ["C", 0.167, 0.6632, 0.5829], ["C", 0.3278, 0.9965, 0.5833], ["C", 0.1595, 0.1606, 0.5827], ["C", 0.327, 0.493, 0.5844], ["C", 0.4983, 0.8333, 0.5839], ["C", 0.4909, 0.3277, 0.5845], ["C", 0.6663, 0.6626, 0.5844], ["C", 0.8254, 0.9941, 0.5827], ["C", 0.6627, 0.1664, 0.5839], ["C", 0.8324, 0.4994, 0.5824], ["C", 0.9991, 0.831, 0.583], ["C", 0.9958, 0.3274, 0.5846], ["Si", 0.1676, 0.6662, 0.5419], ["Si", 0.3319, 0.9994, 0.5422], ["Si", 0.1659, 0.166, 0.5422], ["Si", 0.3313, 0.4976, 0.5429], ["Si", 0.5, 0.8336, 0.5424], ["Si", 0.4972, 0.3319, 0.5427], ["Si", 0.667, 0.6658, 0.5424], ["Si", 0.8314, 0.9986, 0.5418], ["Si", 0.6659, 0.1666, 0.5424], ["Si", 0.8331, 0.5004, 0.5416], ["Si", 0.0002, 0.833, 0.5418], ["Si", 0.9998, 0.332, 0.5426], ["C", 0.1667, 0.5, 0.5286], ["C", 0.3333, 0.8333, 0.5286], ["C", 0.1667, 1.0, 0.5286], ["C", 0.3333, 0.3333, 0.5286], ["C", 0.5, 0.6667, 0.5286], ["C", 0.5, 0.1667, 0.5286], ["C", 0.6667, 0.5, 0.5286], ["C", 0.8333, 0.8333, 0.5286], ["C", 0.6667, 1.0, 0.5286], ["C", 0.8333, 0.3333, 0.5286], ["C", 0.0, 0.6667, 0.5286], ["C", 0.0, 0.1667, 0.5286], ["Si", 0.1667, 0.5, 0.4873], ["Si", 0.3333, 0.8333, 0.4873], ["Si", 0.1667, 1.0, 0.4873], ["Si", 0.3333, 0.3333, 0.4873], ["Si", 0.5, 0.6667, 0.4873], ["Si", 0.5, 0.1667, 0.4873], ["Si", 0.6667, 0.5, 0.4873], ["Si", 0.8333, 0.8333, 0.4873], ["Si", 0.6667, 1.0, 0.4873], ["Si", 0.8333, 0.3333, 0.4873], ["Si", 0.0, 0.6667, 0.4873], ["Si", 0.0, 0.1667, 0.4873], ["C", 0.1667, 0.6667, 0.4736], ["C", 0.3333, 0.0, 0.4736], ["C", 0.1667, 0.1667, 0.4736], ["C", 0.3333, 0.5, 0.4736], ["C", 0.5, 0.8333, 0.4736], ["C", 0.5, 0.3333, 0.4736], ["C", 0.6667, 0.6667, 0.4736], ["C", 0.8333, 0.0, 0.4736], ["C", 0.6667, 0.1667, 0.4736], ["C", 0.8333, 0.5, 0.4736], ["C", 0.0, 0.8333, 0.4736], ["C", 0.0, 0.3333, 0.4736], ["Si", 0.1667, 0.6667, 0.4325], ["Si", 0.3333, 0.0, 0.4325], ["Si", 0.1667, 0.1667, 0.4325], ["Si", 0.3333, 0.5, 0.4325], ["Si", 0.5, 0.8333, 0.4325], ["Si", 0.5, 0.3333, 0.4325], ["Si", 0.6667, 0.6667, 0.4325], ["Si", 0.8333, 0.0, 0.4325], ["Si", 0.6667, 0.1667, 0.4325], ["Si", 0.8333, 0.5, 0.4325], ["Si", 0.0, 0.8333, 0.4325], ["Si", 0.0, 0.3333, 0.4325], ["C", 1.0, 0.5, 0.4189], ["C", 0.1667, 0.8333, 0.4189], ["C", 0.0, 0.0, 0.4189], ["C", 0.1667, 0.3333, 0.4189], ["C", 0.3333, 0.6667, 0.4189], ["C", 0.3333, 0.1667, 0.4189], ["C", 0.5, 0.5, 0.4189], ["C", 0.6667, 0.8333, 0.4189], ["C", 0.5, 1.0, 0.4189], ["C", 0.6667, 0.3333, 0.4189], ["C", 0.8333, 0.6667, 0.4189], ["C", 0.8333, 0.1667, 0.4189], ["Si", 1.0, 0.5, 0.3776], ["Si", 0.1667, 0.8333, 0.3776], ["Si", 0.0, 0.0, 0.3776], ["Si", 0.1667, 0.3333, 0.3776], ["Si", 0.3333, 0.6667, 0.3776], ["Si", 0.3333, 0.1667, 0.3776], ["Si", 0.5, 0.5, 0.3776], ["Si", 0.6667, 0.8333, 0.3776], ["Si", 0.5, 1.0, 0.3776], ["Si", 0.6667, 0.3333, 0.3776], ["Si", 0.8333, 0.6667, 0.3776], ["Si", 0.8333, 0.1667, 0.3776], ["C", 0.1667, 0.6667, 0.3639], ["C", 0.3333, 0.0, 0.3639], ["C", 0.1667, 0.1667, 0.3639], ["C", 0.3333, 0.5, 0.3639], ["C", 0.5, 0.8333, 0.3639], ["C", 0.5, 0.3333, 0.3639], ["C", 0.6667, 0.6667, 0.3639], ["C", 0.8333, 0.0, 0.3639], ["C", 0.6667, 0.1667, 0.3639], ["C", 0.8333, 0.5, 0.3639], ["C", 0.0, 0.8333, 0.3639], ["C", 0.0, 0.3333, 0.3639], ["H", 0.1667, 0.6667, 0.3406], ["H", 0.3333, 0.0, 0.3406], ["H", 0.1667, 0.1667, 0.3406], ["H", 0.3333, 0.5, 0.3406], ["H", 0.5, 0.8333, 0.3406], ["H", 0.5, 0.3333, 0.3406], ["H", 0.6667, 0.6667, 0.3406], ["H", 0.8333, 0.0, 0.3406], ["H", 0.6667, 0.1667, 0.3406], ["H", 0.8333, 0.5, 0.3406], ["H", 0.0, 0.8333, 0.3406], ["H", 0.0, 0.3333, 0.3406], ["Si", 0.9999, 0.5006, 0.0005], ["Si", 0.1692, 0.8346, 0.9993], ["Si", 0.0054, 0.0048, 0.001], ["Si", 0.1749, 0.3448, 0.0], ["Si", 0.3341, 0.6652, 0.0016], ["Si", 0.3398, 0.17, 0.9996], ["Si", 0.506, 0.5092, 0.001], ["Si", 0.6748, 0.8382, 0.9996], ["Si", 0.4973, 0.9947, 0.9978], ["Si", 0.6657, 0.3338, 0.0006], ["Si", 0.8376, 0.6723, 0.0004], ["Si", 0.8404, 0.1752, 0.9987], ["C", 0.1671, 0.6672, 0.014], ["C", 0.336, 0.0024, 0.0133], ["C", 0.1726, 0.1728, 0.012], ["C", 0.3394, 0.5043, 0.0153], ["C", 0.5043, 0.8337, 0.0128], ["C", 0.5022, 0.3382, 0.0138], ["C", 0.6724, 0.6722, 0.0144], ["C", 0.838, 0.0072, 0.0133], ["C", 0.6673, 0.1658, 0.012], ["C", 0.8333, 0.5023, 0.013], ["C", 0.0045, 0.8369, 0.0141], ["C", 0.0042, 0.337, 0.0142], ["Si", 0.1663, 0.6664, 0.0548], ["Si", 0.3338, 0.0003, 0.0544], ["Si", 0.1678, 0.1677, 0.0543], ["Si", 0.3343, 0.5007, 0.0554], ["Si", 0.5012, 0.8334, 0.0544], ["Si", 0.5001, 0.334, 0.0548], ["Si", 0.6675, 0.6677, 0.055], ["Si", 0.8338, 0.0015, 0.0545], ["Si", 0.6663, 0.1656, 0.054], ["Si", 0.8331, 0.5005, 0.0546], ["Si", 0.001, 0.8337, 0.0548], ["Si", 0.0007, 0.3337, 0.0548], ["C", 0.1667, 0.5, 0.0684], ["C", 0.3333, 0.8333, 0.0684], ["C", 0.1667, 1.0, 0.0684], ["C", 0.3333, 0.3333, 0.0684], ["C", 0.5, 0.6667, 0.0684], ["C", 0.5, 0.1667, 0.0684], ["C", 0.6667, 0.5, 0.0684], ["C", 0.8333, 0.8333, 0.0684], ["C", 0.6667, 1.0, 0.0684], ["C", 0.8333, 0.3333, 0.0684], ["C", 0.0, 0.6667, 0.0684], ["C", 0.0, 0.1667, 0.0684], ["Si", 0.1667, 0.5, 0.1097], ["Si", 0.3333, 0.8333, 0.1097], ["Si", 0.1667, 1.0, 0.1097], ["Si", 0.3333, 0.3333, 0.1097], ["Si", 0.5, 0.6667, 0.1097], ["Si", 0.5, 0.1667, 0.1097], ["Si", 0.6667, 0.5, 0.1097], ["Si", 0.8333, 0.8333, 0.1097], ["Si", 0.6667, 1.0, 0.1097], ["Si", 0.8333, 0.3333, 0.1097], ["Si", 0.0, 0.6667, 0.1097], ["Si", 0.0, 0.1667, 0.1097], ["C", 0.1667, 0.6667, 0.1234], ["C", 0.3333, 0.0, 0.1234], ["C", 0.1667, 0.1667, 0.1234], ["C", 0.3333, 0.5, 0.1234], ["C", 0.5, 0.8333, 0.1234], ["C", 0.5, 0.3333, 0.1234], ["C", 0.6667, 0.6667, 0.1234], ["C", 0.8333, 0.0, 0.1234], ["C", 0.6667, 0.1667, 0.1234], ["C", 0.8333, 0.5, 0.1234], ["C", 0.0, 0.8333, 0.1234], ["C", 0.0, 0.3333, 0.1234], ["Si", 0.1667, 0.6667, 0.1646], ["Si", 0.3333, 0.0, 0.1646], ["Si", 0.1667, 0.1667, 0.1646], ["Si", 0.3333, 0.5, 0.1646], ["Si", 0.5, 0.8333, 0.1646], ["Si", 0.5, 0.3333, 0.1646], ["Si", 0.6667, 0.6667, 0.1646], ["Si", 0.8333, 0.0, 0.1646], ["Si", 0.6667, 0.1667, 0.1646], ["Si", 0.8333, 0.5, 0.1646], ["Si", 0.0, 0.8333, 0.1646], ["Si", 0.0, 0.3333, 0.1646], ["C", 1.0, 0.5, 0.1782], ["C", 0.1667, 0.8333, 0.1782], ["C", 0.0, 0.0, 0.1782], ["C", 0.1667, 0.3333, 0.1782], ["C", 0.3333, 0.6667, 0.1782], ["C", 0.3333, 0.1667, 0.1782], ["C", 0.5, 0.5, 0.1782], ["C", 0.6667, 0.8333, 0.1782], ["C", 0.5, 1.0, 0.1782], ["C", 0.6667, 0.3333, 0.1782], ["C", 0.8333, 0.6667, 0.1782], ["C", 0.8333, 0.1667, 0.1782], ["Si", 1.0, 0.5, 0.2194], ["Si", 0.1667, 0.8333, 0.2194], ["Si", 0.0, 0.0, 0.2194], ["Si", 0.1667, 0.3333, 0.2194], ["Si", 0.3333, 0.6667, 0.2194], ["Si", 0.3333, 0.1667, 0.2194], ["Si", 0.5, 0.5, 0.2194], ["Si", 0.6667, 0.8333, 0.2194], ["Si", 0.5, 1.0, 0.2194], ["Si", 0.6667, 0.3333, 0.2194], ["Si", 0.8333, 0.6667, 0.2194], ["Si", 0.8333, 0.1667, 0.2194], ["C", 0.1667, 0.6667, 0.2332], ["C", 0.3333, 0.0, 0.2332], ["C", 0.1667, 0.1667, 0.2332], ["C", 0.3333, 0.5, 0.2332], ["C", 0.5, 0.8333, 0.2332], ["C", 0.5, 0.3333, 0.2332], ["C", 0.6667, 0.6667, 0.2332], ["C", 0.8333, 0.0, 0.2332], ["C", 0.6667, 0.1667, 0.2332], ["C", 0.8333, 0.5, 0.2332], ["C", 0.0, 0.8333, 0.2332], ["C", 0.0, 0.3333, 0.2332], ["H", 0.1667, 0.6667, 0.2565], ["H", 0.3333, 0.0, 0.2565], ["H", 0.1667, 0.1667, 0.2565], ["H", 0.3333, 0.5, 0.2565], ["H", 0.5, 0.8333, 0.2565], ["H", 0.5, 0.3333, 0.2565], ["H", 0.6667, 0.6667, 0.2565], ["H", 0.8333, 0.0, 0.2565], ["H", 0.6667, 0.1667, 0.2565], ["H", 0.8333, 0.5, 0.2565], ["H", 0.0, 0.8333, 0.2565], ["H", 0.0, 0.3333, 0.2565], ["O", 0.24, 0.0952, 0.9032], ["Si", 0.8302, 0.0749, 0.8708], ["Si", 0.4868, 0.0481, 0.666], ["O", 0.2669, 0.025, 0.7917], ["Al", 0.8648, 0.9269, 0.7716], ["O", 0.6374, 0.6603, 0.9129], ["O", 0.8611, 0.6647, 0.729], ["O", 0.5251, 0.2122, 0.6737], ["O", 0.0512, 0.9518, 0.6754], ["O", 0.6233, 0.0263, 0.6753], ["O", 0.4627, 0.6956, 0.8107], ["O", 0.9529, 0.1327, 0.8955], ["O", 0.3221, 0.658, 0.9656], ["Al", 0.2426, 0.1715, 0.7876], ["Al", 0.0534, 0.0419, 0.9001], ["O", 0.6725, 0.4022, 0.8686], ["Si", 0.0428, 0.2574, 0.7049], ["O", 0.4395, 0.0915, 0.8639], ["Si", 0.0094, 0.7979, 0.8593], ["Si", 0.716, 0.5297, 0.8453], ["O", 0.7365, 0.7837, 0.792], ["Si", 0.8537, 0.8453, 0.9519], ["O", 0.6489, 0.325, 0.9648], ["O", 0.9942, 0.9896, 0.9652], ["O", 0.1518, 0.1937, 0.6972], ["O", 0.9031, 0.1417, 0.6856], ["O", 0.8133, 0.3396, 0.9185], ["Si", 0.3673, 0.0616, 0.8967], ["O", 0.0721, 0.3922, 0.9237], ["O", 0.7649, 0.7497, 0.6859], ["Al", 0.7109, 0.3541, 0.7954], ["Al", 0.3145, 0.8169, 0.9457], ["Al", 0.6035, 0.9784, 0.7432], ["O", 0.8266, 0.6875, 0.8629], ["O", 0.65, 0.8018, 0.6341], ["O", 0.8579, 0.2016, 0.9629], ["O", 0.4747, 0.0092, 0.6319], ["O", 0.0112, 0.2833, 0.796], ["O", 0.6323, 0.3485, 0.7606], ["Si", 0.0433, 0.1774, 0.8166], ["Si", 0.4445, 0.4565, 0.7493], ["Al", 0.8821, 0.8402, 0.6576], ["O", 0.9577, 0.9469, 0.739], ["O", 0.8991, 0.8748, 0.9173], ["O", 0.8317, 0.3171, 0.7705], ["Si", 0.7301, 0.3065, 0.741], ["Si", 0.5698, 0.0962, 0.8439], ["Al", 0.081, 0.002, 0.7118], ["O", 0.5749, 0.8133, 0.73], ["O", 0.6689, 0.3724, 0.63], ["O", 0.811, 0.1314, 0.6317], ["O", 0.6744, 0.15, 0.7282], ["O", 0.144, 0.2841, 0.6347], ["O", 0.0168, 0.9462, 0.8676], ["O", 0.9152, 0.1254, 0.8399], ["O", 0.5206, 0.1701, 0.9155], ["Si", 0.9092, 0.2175, 0.7683], ["Si", 0.5098, 0.5308, 0.9305], ["O", 0.0196, 0.6283, 0.6805], ["O", 0.1529, 0.8021, 0.6324], ["Si", 0.0093, 0.5148, 0.7063], ["O", 0.2786, 0.7882, 0.8037], ["O", 0.0755, 0.6145, 0.7352], ["O", 0.0685, 0.8146, 0.8271], ["O", 0.0741, 0.7272, 0.8801], ["Si", 0.0226, 0.7309, 0.7416], ["O", 0.3635, 0.1807, 0.9635], ["Si", 0.6754, 0.3516, 0.6643], ["Si", 0.1739, 0.8562, 0.7995], ["Si", 0.019, 0.6574, 0.6463], ["Al", 0.7619, 0.7806, 0.8892], ["O", 0.518, 0.5269, 0.7799], ["O", 0.5977, 0.5727, 0.834], ["O", 0.3162, 0.7147, 0.8573], ["O", 0.8451, 0.4135, 0.7177], ["O", 0.3271, 0.2874, 0.7572], ["O", 0.8785, 0.6861, 0.635], ["Si", 0.3148, 0.8754, 0.7166], ["Si", 0.5853, 0.6523, 0.8042], ["O", 0.3333, 0.9032, 0.9074], ["O", 0.5782, 0.5186, 0.7248], ["O", 0.3597, 0.6702, 0.6326], ["O", 0.843, 0.6974, 0.9646], ["O", 0.156, 0.8764, 0.7233], ["O", 0.983, 0.4853, 0.9651], ["Si", 0.9274, 0.3482, 0.942], ["O", 0.472, 0.9635, 0.963], ["O", 0.9712, 0.9863, 0.6308], ["O", 0.5185, 0.5324, 0.9659], ["O", 0.3591, 0.5341, 0.7343], ["O", 0.1972, 0.3817, 0.9658], ["O", 0.0205, 0.0526, 0.7919], ["O", 0.496, 0.5194, 0.6336], ["O", 0.778, 0.0433, 0.767], ["Si", 0.2279, 0.5091, 0.9394], ["O", 0.9976, 0.5137, 0.6305], ["O", 0.084, 0.4216, 0.696], ["O", 0.0034, 0.2468, 0.7391], ["O", 0.0473, 0.7712, 0.7749], ["O", 0.8005, 0.3085, 0.6681], ["O", 0.2865, 0.1357, 0.6335], ["O", 0.2314, 0.6556, 0.9214], ["Al", 0.2327, 0.7297, 0.8879], ["O", 0.476, 0.6487, 0.6819], ["Si", 0.7846, 0.1509, 0.6655], ["Si", 0.7247, 0.6103, 0.7061], ["Al", 0.1377, 0.1281, 0.6527], ["O", 0.7118, 0.4933, 0.6816], ["O", 0.3112, 0.7259, 0.7079], ["Si", 0.4341, 0.6809, 0.7146], ["O", 0.7902, 0.5065, 0.8168], ["O", 0.2147, 0.2454, 0.8201], ["O", 0.7083, 0.8455, 0.9638], ["O", 0.176, 0.8273, 0.9643], ["O", 0.3459, 0.9551, 0.6852], ["O", 0.3575, 0.5098, 0.9205], ["O", 0.7235, 0.9035, 0.8726], ["Al", 0.6886, 0.2858, 0.8925], ["Si", 0.3908, 0.7784, 0.8267], ["O", 0.5281, 0.9419, 0.8313], ["Si", 0.509, 0.2653, 0.9442], ["Si", 0.4943, 0.6601, 0.6476], ["O", 0.5162, 0.3866, 0.9226], ["O", 0.7097, 0.148, 0.8691], ["O", 0.6199, 0.2078, 0.8178], ["O", 0.4218, 0.9459, 0.7433]]}, "definitions": "The barrier for holes is the channel's valence edge less the insulator's, and that for electrons is the insulator's conduction edge less the channel's. By our own rule, the glass's valence edge passes over one filled level for every 20 anions, which in oxides usually puts it 0.2 to 0.7 eV under the highest, and with nitrogen can put it further. Its conduction edge passes over up to as many empty levels that are spread over fewer than ten atoms.", "run_times": ["r²SCAN and HSE06 on the channel's crystal (8 atoms): 8 s on 16 vCPUs (Intel Xeon).", "melt, quench and vibrations of the glass with PET-MAD, 6 runs (114 atoms): 998 to 3,211 s each on 4 vCPUs (AMD EPYC, Intel Xeon).", "r²SCAN relaxation of the glass in the DFT code, 6 runs (114 atoms): 89 to 119 s each on 16 vCPUs (AMD EPYC).", "levels of the glass in the DFT code, once with HSE06 and twice with dielectric-dependent PBE0, 6 runs (114 atoms): 182 to 553 s each on 16 vCPUs (AMD EPYC).", "melt and quench of the insulator on the channel with PET-MAD, 10 runs (294 atoms): 1,124 to 1,945 s each on 16 vCPUs (AMD EPYC).", "r²SCAN relaxation of the stack in the DFT code, 10 runs (390 atoms): 142 to 563 s each on 16 vCPUs (AMD EPYC, Intel Xeon)."]}